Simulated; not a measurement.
{"formula": "Be2Sn2As3P", "space_group": "C2", "property": "electronic permittivity and Born charges", "method": {"name": "HSE06 perturbation theory, with the ions held, on the structure from r²SCAN", "program": "dft", "known_error": "In our tests of HSE06 on 19 crystals without moments, the electronic permittivity was typically 2% from the measured one, and at worst 35% too low."}, "notes": ["Those differ slightly, which adds to the error of any difference between the runs, and can by itself fail a check.", "The indices and the reflectance, at normal incidence, hold well below the gap and above the vibrations, and the polarisability is by Clausius and Mossotti's relation. A single permittivity is a mean over directions, and the single index and the reflectance follow from the mean electronic permittivity. The principal indices are listed lowest first, and the birefringence is their spread.", "Tensors have x along a and y in the plane of a and b, and a Born tensor is that of the atom at its site's listed position, with a row for each direction of the field. An element's sites are numbered in the structure's order.", "The structure's stability wasn't tested in HSE06.", "The values leave out spin–orbit coupling."], "caution": "Some of these results are doubtful; see the notes after them.", "structure": {"cell": {"a": 12.473, "b": 5.562, "c": 5.561, "beta": 116.28}, "sites": [["Be", "4c", 0.1214, 0, 0.3804], ["Sn", "4c", 0.1241, 0.4876, 0.87], ["As", "2a", 0, 0.7955, 0], ["As", "4c", 0.2499, 0.7439, 0.6952], ["P", "2b", 0, 0.1954, 0.5]], "relaxed_in": "r²SCAN", "starting_structure": "a calculated one from the Open Quantum Materials Database"}, "values": {"electronic_permittivity": 10.6, "refractive_index": 3.25, "principal_refractive_indices": [3.181, 3.282, 3.284], "birefringence": 0.103, "reflectance_below_the_gap": 0.28, "electronic_polarisability_Å3_per_formula_unit": 31.4, "electronic_permittivity_tensor": [[10.2, 0, -0.1], [0, 10.8, 0], [-0.1, 0, 10.8]], "born_charges_e": [{"site": "Be", "mean": 1.16, "tensor": [[1.24, 0.2, 0.11], [-0.18, 1.1, 0.4], [0.1, -0.37, 1.15]]}, {"site": "Sn", "mean": 2.31, "tensor": [[2.4, -0.23, 0.04], [0.23, 2.25, -0.43], [0.07, 0.51, 2.27]]}, {"site": "As1", "mean": -1.63, "tensor": [[-1.34, 0, -0.28], [0, -1.46, 0], [-0.17, 0, -2.1]]}, {"site": "As2", "mean": -1.64, "tensor": [[-1.8, 0.44, -0.1], [0.24, -1.7, 0.13], [-0.12, 0.2, -1.44]]}, {"site": "P", "mean": -2.02, "tensor": [[-2.34, 0, 0.2], [0, -1.84, 0], [0.07, 0, -1.87]]}]}, "ground_state": {"method": "r²SCAN", "program": "dft", "energy_above_hull_meV_per_atom": 3, "magnetic_order": "none"}, "notes_on_the_results": {"notes": ["The field's k-mesh was a little too coarse. So HSE06's response is corrected by two thirds of the change that r²SCAN shows from that mesh to a converged one, since HSE06's electronic permittivity changed by about that share in our tests. Uncorrected, the mean electronic permittivity is 10.45.", "Where the gap without exact exchange is narrow or closed, as it is here, HSE06's electronic permittivity can be far off.", "The remaining notes are on the crystal's structure and ground state.", "At its size, the gap in r²SCAN is typically 20 to 40% too narrow, by our tests, and can be under half the real one."]}, "run_times": {"this_property": ["HSE06 single point (8 atoms, 48 k-points): 18 s on 16 vCPUs (AMD EPYC).", "HSE06 DFPT permittivity and Born charges with their ground state (8 atoms, 48 k-points): 12 min on 16 vCPUs (AMD EPYC).", "HSE06 DFPT permittivity and Born charges with their ground state (8 atoms, 240 k-points): 32 min on 32 vCPUs (AMD EPYC).", "r²SCAN DFPT permittivity and Born charges with their ground state, 2 runs (8 atoms): 57 s (48 k-points) and 3.2 min (240 k-points) on 16 vCPUs (AMD EPYC).", "r²SCAN DFPT permittivity and Born charges with their ground state (8 atoms, 128 k-points, 432-point k-mesh for the density and further k-points of its own for the field's response): 76 s on 16 vCPUs (AMD EPYC).", "Together these used 22 vCPU-hours."]}}